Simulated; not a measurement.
{"formula": "BaSrMgBi2", "space_group": "Cmc2_1", "property": "refractive index and optical absorption", "method": {"name": "r²SCAN+rVV10 by independent particles, moved to HSE06's gap, without excitons, local fields, phonons or spin–orbit coupling", "program": "dft", "known_error": "In our test on PbTe, whose gap spin–orbit coupling nearly closes, this method falsely made it a solar cell of 28% efficiency."}, "notes": ["If p, d or f levels of Bi form a band edge, spin–orbit coupling mixes them, which can shrink the spread between polarisations.", "The onsets share the error of HSE06's gap. In our tests on 56 compounds of Tl, Pb or Bi, HSE06 without spin–orbit coupling missed the measured gap by 0.5 eV on average, and was usually too wide.", "The remaining notes are on the crystal's structure and ground state.", "The ground state's two gaps alone don't show whether spin–orbit coupling has inverted the bands.", "Without spin–orbit coupling, the gap in r²SCAN+rVV10 of a compound of Pb, Bi or Po can be far wider than the real one, as it is in PbTe and Bi₂Te₃.", "With spin–orbit coupling a gap in r²SCAN+rVV10 is usually too narrow, unless the bands are inverted, so it needn't be nearer the real one than the gap without."], "caution": "Some of these results are doubtful; see the notes after them.", "values": {"refractive_index_at_long_wavelengths": 3.27, "electronic_permittivity": 10.7, "refractive_index_at_589_nm": 4.22, "refractive_index_at_589_nm_by_polarisation": {"along a": 4.25, "along b": 4.3, "along c": 4.13}, "birefringence_at_long_wavelengths": 0.058, "birefringence_at_589_nm": 0.169, "abbe_number": null, "onset_of_direct_absorption_at_1_per_μm_eV": 1.01, "onset_above_band_gap_eV": 0.18, "onset_of_direct_absorption_at_10_per_μm_eV": 1.88, "direct_absorption_at_589_nm_per_μm": 20, "efficiency_of_an_ideal_solar_cell_0.5_μm_thick_by_direct_absorption_percent": 22.8}, "structure": {"cell": {"a": 4.951, "b": 18.918, "c": 7.881}, "sites": [["Ba", "4a", 0, 0.201, 0], ["Sr", "4a", 0, 0.0228, 0.3029], ["Mg", "4a", 0, 0.4067, 0.1404], ["Bi", "4a", 0, 0.1667, 0.5471], ["Bi", "4a", 0, 0.4382, 0.5183]], "relaxed_in": "r²SCAN+rVV10", "starting_structure": "a guess, made by putting other elements into another crystal's structure, and relaxing or resizing it with learned potentials"}, "ground_state": {"method": "r²SCAN+rVV10", "program": "dft", "energy_above_hull_meV_per_atom": 0, "magnetic_order": "none"}, "notes_on_the_results": {"notes": ["Spin–orbit coupling takes much of HSE06's gap, so this spectrum, which lacks it, may be far from the real one.", "Every transition is moved up by 0.03 eV, which makes the least direct gap 0.96 eV, as in HSE06. The band gap in HSE06 is 0.83 eV, and without phonons nothing is absorbed between the two.", "The transition across r²SCAN+rVV10's least direct gap, at Γ, is allowed: its Kane energy 2|p|²/m is 3.37 eV, as a mean over polarisations (0.00 along a, 0.00 along b and 10 along c).", "Some polarisation reaches 1 per μm at 0.97 eV, and at 1.31 eV all of them do, a spread of 0.34 eV. By axis, it is first reached at 1.31 eV along a, 1.19 eV along b and 0.97 eV along c.", "Up to 8 eV, the mean ε₂, smoothed, has a peak of 16 at 3.3 eV.", "Light of 589 nm lies above the direct gap, so the index there is the real part of a complex one, which we haven't tested and which can change fast with the wavelength. The mean index doesn't rise from 656 nm to 486, where it is 4.19 and 3.87, so it has no Abbe number.", "Sunlight (AM1.5G) offers 52.8 mA/cm² above the band gap of 0.83 eV, of which a film 500 nm thick on a mirror, with no reflection at its front, absorbs 45.6 by direct transitions. With only the radiative loss of a perfect absorber with that gap, a film's efficiency would be 22.8%.", "Spin–orbit coupling, which is left out, narrows the least direct gap by 0.48 eV, and may move the onsets by as much. A solar cell's efficiency could be far from this one.", "Spin–orbit coupling may invert these bands, which would make this spectrum's edge false."]}, "run_times": {"this_property": ["HSE06 single point with band energies (10 atoms, 48 k-points, bands at 2 k-points): 65 s on 16 vCPUs (AMD EPYC).", "r²SCAN+rVV10 single point with independent-particle optics, 2 runs (10 atoms, 120 k-points): 64 s (1 k-point for the optics, 38 empty bands) and 15 min (83 empty bands) on 4 vCPUs (AMD EPYC).", "Together these used 80 vCPU-minutes."]}}